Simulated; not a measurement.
{"property": "formation energy and charge levels of a defect in a 2D semiconductor or insulator", "host": "monolayer GaTe (GaSe type)", "formula": "GaTe", "defect": "O on a site of Te", "symbol": "O_Te", "series": ["Atoms on a site of Te, in monolayer GaTe, with what is put in changing", "Monolayers with O on the site of an anion, with the host changing"], "method": "Plane-wave PAW DFT in our DFT code, on a free-standing monolayer that repeats only in its plane, with no symmetry and no vibrations. r²SCAN+rVV10 made 74 rough relaxations in a cell of 36 sites at one k-point, from different sites, remade bonds, random moves and net spins, and from the lowest neutral shapes among 120 relaxations in the learned potential PET-MAD and in another. r²SCAN+rVV10 relaxed the lowest few at each charge in the main cell of 144 sites at Γ, and HSE06, which has no dispersion here, relaxed the lowest few of those, and each charge's shape at the next. r²SCAN+rVV10 also tried HSE06's lowest. rev-vdW-DF2 relaxed only r²SCAN+rVV10's lowest, or failing that HSE06's. Each of these three functionals has its own lattice, which is held. Forces were brought under 0.025 eV/Å. The charges from −2 to +2 were tried. The screened hybrid is a single point on HSE06's structure. It is r²SCAN with a share of exact exchange that follows the sheet's calculated screening, from 11% at short range to 100% at long range. Spin–orbit coupling is only in the values that name it, which are single points with any moment along the normal. Each listed charge's lowest state in the main cell was tested by our DFT code's search for lower electronic states. A charged cell is corrected to a lone defect by our own form of the dielectric-slab correction (after Komsa and others, Phys. Rev. X 4, 031044), with r²SCAN+rVV10's static polarisabilities and the far atoms' potentials.", "lab_check_and_known_error": "This kind missed its lab check for levels, sites and ionisation energies, and passed it for the type of doping. The levels were measured by tunnelling in Mo and W dichalcogenides on substrates, while these sheets are free, and are themselves uncertain by 0.1 to 0.35 eV. With spin–orbit shifts added, HSE06's one-electron levels missed 21 measured depths by 0.30 eV on average (14% of the gap, against a mark of 10%), mostly by being shallower, and ordered 87% of clearly different pairs rightly. Its charge transition levels missed 12 by 0.29 eV (15%), the screened hybrid's by 0.27 (14%), and both ordered only 55% rightly. HSE06 had the measured type of doping in 24 of 26 cases, and the site, shape or spin in 10 of 14, some of them measured on thicker crystals, and two hosts' ionisation energies missed by 3% on average. Before doubtful measurements were set aside those were 25 of 29, 10 of 15 and, for three hosts, 6%. No formation energy was checked against a measurement. In r²SCAN+rVV10, and mostly in Mo and W dichalcogenides, a cell about twice as large moved formation energies and levels by 0.02 eV on average (under 1% of the mean energy or gap), though a shallow carrier's can move by 0.2. In that functional VASP repeated 49 formation energies to 0.02 eV on average (0.7% of their mean size), and 99 levels to under 0.01 eV (0.3% of the gap). In 59 cases from across this kind, a search with three times the starts found an HSE06 state that was over 0.1 eV lower (4% of a typical gap) at 10 of 195 charges, by up to 0.85 eV, though at none in a Mo or W dichalcogenide.", "definitions": "A defect counts as named while its guests stay near their sites and no other atom leaves its own by most of a bond. Other defects of the same atoms, such as swaps, weren't searched in full. Charge transition levels are thermodynamic, between the lowest shapes and spins found at each charge, and include the weakly screened energy of charging a sheet in vacuum. Of the band gaps, only the screened hybrid's and G₀W₀'s have that energy too, so a level just beyond another method's edge (a negative depth) can be inside a free sheet's gap. The screened hybrid's depths can be a few tenths of an eV too large, as its gap is mostly wider than G₀W₀'s and lacks spin–orbit coupling. A substrate or a dielectric would narrow the gap, and make donors and acceptors shallower. A carrier spreads over the cell if its mean weight on the outer half of the atoms is over 60% of that on all. A charge that is only such a carrier isn't counted, and a method that doesn't hold a charge has no value for its levels. A defect that is positive at mid-gap acts as a donor, and one that is negative as an acceptor, while a neutral one may still be a deep trap. There two charges are given where a level lies within 0.1 eV, and a neutral defect's spread carrier counts as given up. The screening length is 2π times the in-plane polarisability. One-electron levels are Kohn–Sham eigenvalues above that method's valence band, aligned by the far atoms with no charge correction. They're among the ten bands on either side of the last filled one, less those that spread over the cell. Without spin or spin–orbit coupling each holds two electrons. HSE06's solid reservoirs have r²SCAN+rVV10's cells, which are scaled to its own minimum unless they hold layers, chains or molecules. In a limit that is rich in one of the host's elements, the monolayer sets the other's, and no further compound is considered. A method in which the monolayer is unstable against its elements has no such limits. Heights count from the bent sheet, and nearest atoms are in Å from the defect's middle, with z along the normal. Moments are Hirshfeld's. A small v is a vacancy.", "notes": ["In r²SCAN+rVV10 the level to the charge +2 lies well inside the valence band, and isn't listed.", "At the charge +1, r²SCAN+rVV10 didn't hold a further hole at the defect.", "In HSE06 the level to the charge -2 lies well inside the conduction band, and isn't listed."], "host_values": {"lattice_constants_Å": {"HSE06": [4.091], "r²SCAN+rVV10": [4.064], "rev-vdW-DF2": [4.107]}, "bonds_in_HSE06_Å": {"Ga–Ga": [2.45], "Ga–Te": [2.67]}, "band_gap_eV": {"HSE06": 2.17, "screened hybrid": 2.83, "r²SCAN+rVV10": 1.85, "rev-vdW-DF2": 1.45, "r²SCAN+rVV10 with spin–orbit coupling": 1.71, "G₀W₀ from r²SCAN, on HSE06's structure": 2.87}, "valence_band_from_the_vacuum_eV": {"HSE06": -5.73, "screened hybrid": -6.09, "r²SCAN+rVV10": -5.54, "rev-vdW-DF2": -5.5, "r²SCAN+rVV10 with spin–orbit coupling": -5.41}, "static_screening_length_in_r²SCAN+rVV10_Å": 44.5, "carriers_trapped_by_the_perfect_sheet": {"about": "In the same cells and methods, the sheet with no defect was searched for a pair of holes or of electrons that traps itself, from joined atoms and broken bonds, and in HSE06 for a single carrier, from a few distortions. A positive depth means that they are lower trapped than in the band, and a negative one that the state is metastable. No barrier to trapping was calculated, and none of this was checked against a measurement.", "states": [{"carriers": "a hole", "structure_in_HSE06": "No bond is made or broken. The largest moment is 0.07 μB, on Te.", "transition": "(+1/0)", "above_the_valence_band_eV": {"HSE06": -0.29, "screened hybrid": 0.07}}]}, "formation_energy_eV_per_formula_unit": {"HSE06": -0.93, "r²SCAN+rVV10": -0.72, "rev-vdW-DF2": -0.58}}, "formation_energy_when_neutral_eV": {"from O₂ gas and solid Te (P3_121)": {"HSE06": -1.09, "r²SCAN+rVV10": -1.49, "rev-vdW-DF2": -1.57}, "on the two limits": "They are lower bounds, since a guest's own compounds with the host's elements may form first, which can raise them by several eV.", "Ga-rich, with O from O₂ gas": {"HSE06": -2.03, "r²SCAN+rVV10": -2.21, "rev-vdW-DF2": -2.15}, "Te-rich, with O from O₂ gas": {"HSE06": -1.09, "r²SCAN+rVV10": -1.49, "rev-vdW-DF2": -1.57}}, "charge_with_the_Fermi_level_at_mid_gap": {"HSE06": "0", "screened hybrid": "0", "r²SCAN+rVV10": "0", "rev-vdW-DF2": "0"}, "charges_stable_within_the_gap": {"HSE06": [0], "screened hybrid": [0, -1]}, "charge_transition_levels": [{"transition": "(0/-1)", "caution": "Some of these results are doubtful; see the notes after them.", "from_the_vacuum_eV": {"HSE06": -3.53, "screened hybrid": -3.55, "r²SCAN+rVV10": -3.6, "rev-vdW-DF2": -3.92, "r²SCAN+rVV10 with spin–orbit coupling": -3.6}, "above_the_valence_band_eV": {"HSE06": 2.2, "screened hybrid": 2.54, "r²SCAN+rVV10": 1.93, "rev-vdW-DF2": 1.58, "r²SCAN+rVV10 with spin–orbit coupling": 1.81}, "below_the_conduction_band_eV": {"HSE06": -0.03, "screened hybrid": 0.29, "r²SCAN+rVV10": -0.09, "rev-vdW-DF2": -0.13, "r²SCAN+rVV10 with spin–orbit coupling": -0.1}, "notes_on_the_results": {"caution": ["The defect overlaps its images, so this value depends on the cell's size. In r²SCAN+rVV10 it moves by +0.14 eV from Γ to the zone's boundary."]}}], "agreement_of_the_methods": "HSE06, r²SCAN+rVV10 and rev-vdW-DF2 agree on the sign of the formation energy from the elements, and span 0.48 eV, or 31% of the largest. HSE06, screened hybrid, r²SCAN+rVV10 and rev-vdW-DF2 agree on its charge at mid-gap. From the vacuum, the 4 functionals' (0/-1) levels span 0.39 eV, or 18% of HSE06's gap.", "states": [{"charge": 0, "method": "HSE06", "net_spin_μB": 0, "structure": "One O lies 0.87 Å inwards from a site of Te, with 3 Ga at 1.98 Å. Around a taken site of Te, Ga–Ga has closed from 4.09 to 3.33 Å (×2) and Ga–Ga has closed from 4.09 to 3.34 Å. The sheet bends by 0.2 Å across the cell.", "Bader_charges_e": ["O -1.31"], "one_electron_levels_in_the_gap_eV": {"HSE06": ["1.97: empty, 50% on Ga, 46% on Te, 5% on O"], "r²SCAN+rVV10 with spin–orbit coupling": ["1.53 (×2): empty"]}, "nearest_atoms": ["O 0.00 0.00 1.45", "Ga 0.00 -1.92 1.01", "Ga 1.67 0.96 1.00", "Ga -1.67 0.96 1.00", "Ga 0.00 -2.25 -1.45", "Ga -1.94 1.12 -1.45", "Ga 1.94 1.12 -1.45", "Te 1.94 -3.35 2.32", "Te 3.87 0.00 2.32", "Te -3.87 0.00 2.32", "Te -1.93 3.35 2.32", "Te -1.94 -3.35 2.32", "Te 1.93 3.35 2.32"]}, {"charge": -1, "method": "HSE06", "net_spin_μB": 1, "structure": "One O lies 0.84 Å inwards from a site of Te, with 3 Ga at 1.97 Å. Around a taken site of Te, Ga–Ga has closed from 4.09 to 3.32 Å (×3).", "largest_moments_μB": ["Ga 0.07", "Ga 0.07", "Ga 0.07"], "Bader_charges_e": ["O -1.31"], "one_electron_levels_in_the_gap_eV": {"HSE06": ["1.84: up, filled, 51% on Ga, 43% on Te, 5% on O", "2.04: down, empty, 48% on Ga, 48% on Te"], "r²SCAN+rVV10 with spin–orbit coupling": ["1.50: filled", "1.59: empty"]}, "charge_correction_eV": 0.65, "nearest_atoms": ["O 0.00 0.00 1.52", "Ga 0.00 -1.92 1.07", "Ga -1.66 0.96 1.07", "Ga 1.66 0.96 1.07", "Ga -1.97 1.13 -1.38", "Ga 1.97 1.13 -1.38", "Ga 0.00 -2.27 -1.38", "Te -1.96 3.36 2.37", "Te 1.93 -3.38 2.36", "Te 3.89 0.01 2.36", "Te 1.96 3.36 2.37", "Te -3.89 0.01 2.37", "Te -1.93 -3.38 2.36"]}], "run_times": ["r²SCAN+rVV10 single point in our DFT code (36 atoms): 15 s on 4 vCPUs (AMD EPYC).", "r²SCAN+rVV10 rough relaxations of the search, up to eight in turn, in our DFT code, 15 runs (36 atoms): 44 to 1,167 s each on 4 vCPUs (AMD EPYC, Intel Xeon).", "relaxations with a learned potential, and not DFT (36 atoms): 9 s on one shared H100.", "relaxations with the learned potential PET-MAD, and not DFT (36 atoms): 73 s on 16 vCPUs (AMD EPYC).", "r²SCAN+rVV10 single point in our DFT code, 5 runs (144 atoms): 92 to 354 s each on 16 vCPUs (AMD EPYC, Intel Xeon).", "r²SCAN+rVV10 relaxation in our DFT code, 7 runs (144 atoms): 252 to 1,425 s each on 16 vCPUs (AMD EPYC, Intel Xeon).", "r²SCAN+rVV10 relaxation in our DFT code, in which at least one calculation stopped for want of memory, 5 runs (144 atoms): 149 to 526 s each on 16 vCPUs (AMD EPYC, Intel Xeon).", "r²SCAN+rVV10 relaxation in our DFT code, 2 runs (144 atoms): 154 to 637 s each on 60 vCPUs (AMD EPYC, Intel Xeon).", "r²SCAN+rVV10 relaxation in our DFT code, 3 runs (144 atoms): 20 to 24 s each on one H200.", "HSE06 single point in our DFT code (144 atoms): 22 s on one H200.", "HSE06 relaxation in our DFT code, 3 runs (144 atoms): 16 to 38 s each on one H200.", "HSE06 relaxation in our DFT code, 2 runs (144 atoms): 1,451 to 1,961 s each on 16 vCPUs (Intel Xeon).", "HSE06 relaxation in our DFT code, in which at least one calculation stopped for want of memory (144 atoms): 1,549 s on 16 vCPUs (AMD EPYC).", "HSE06 relaxation in our DFT code (144 atoms): 47 s on one H100.", "HSE06 search for a lower electronic state in our DFT code, 2 runs (144 atoms): 73 to 88 s each on one H200.", "r²SCAN+rVV10 search for a lower electronic state in our DFT code, in which at least one calculation stopped for want of memory, 2 runs (144 atoms): 179 to 638 s each on 16 vCPUs (AMD EPYC, Intel Xeon).", "r²SCAN+rVV10 search for a lower electronic state in our DFT code (144 atoms): 16 s on one H200.", "screened hybrid single point in our DFT code (144 atoms): 80 s on one H200.", "screened hybrid single point with a search for a lower electronic state in our DFT code, 2 runs (144 atoms): 93 to 217 s each on one H200.", "rev-vdW-DF2 single point in our DFT code (144 atoms): 76 s on 16 vCPUs (AMD EPYC).", "rev-vdW-DF2 relaxation with a search for a lower electronic state in our DFT code, 3 runs (144 atoms): 219 to 446 s each on 16 vCPUs (AMD EPYC, Intel Xeon).", "r²SCAN+rVV10 spin–orbit single point in our DFT code (144 atoms): 25 s on one H200.", "r²SCAN+rVV10 spin–orbit single point with a search for a lower electronic state in our DFT code, 2 runs (144 atoms): 25 to 60 s each on one H200.", "r²SCAN+rVV10 search for a lower electronic state in our DFT code (144 atoms): 515 s on 16 vCPUs (AMD EPYC).", "HSE06 search for a lower electronic state in our DFT code, in which at least one calculation stopped for want of memory, 2 runs (144 atoms): 1,569 to 2,169 s each on 32 vCPUs (AMD EPYC).", "HSE06 search for a lower electronic state in our DFT code, 2 runs (144 atoms): 95 to 96 s each on one H100.", "r²SCAN+rVV10 search for a lower electronic state in our DFT code (144 atoms): 20 s on one H100.", "screened hybrid single point with a search for a lower electronic state in our DFT code (144 atoms): 125 s on one H100.", "r²SCAN+rVV10 spin–orbit single point with a search for a lower electronic state in our DFT code (144 atoms): 26 s on one H100."]}